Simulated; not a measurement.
{"formula": "CaMo(PO4)2", "space_group": "C2/m", "property": "orbital make-up of the electronic states", "method": {"name": "r²SCAN+U (U = 2.7 eV on Mo), with Löwdin's projections of the states", "program": "our DFT code", "known_error": "In our tests on eleven compounds of Cr to Ni, VASP's U, which acts on other orbitals than our DFT code's, gave the d states 1 to 9 points more of the valence edge, in one made the lowest empty state another band's, and moved the d states' centre up by up to 0.4 eV and the anion's p down by up to 0.6 in the five where those were compared, while another choice of orbitals often changes a share by 10 to 60% of itself."}, "notes": ["Our DFT code projects the states on free atoms' orbitals, made orthogonal by Löwdin's method, and our own script averages over energy, so counts and shares are approximate.", "A shell's centre is the mean energy of the middle 80% of its filled states, over all its element's atoms, and its marks are the means around their 10% and 90% points. Its count includes its share of the bonds, so a formally empty shell has one too.", "What a shell has below the lowest energy that is counted, as in the 2s bands of N, O and F, is left out, so its count can be short.", "Energies are from the valence-band top, and states are counted down to −12 eV. A shell may have gaps between its marks, so its centre is a mean and needn't be a level. Weight in a distant band can pull a mark far out, and the centre too.", "The U lowers the filled states of the shell that it acts on and raises the empty ones, so these figures depend on its size.", "The shares of the highest filled and the lowest empty state are means over any states that are degenerate with them. Those within 0.3 eV can differ, since a flatter band nearby can outweigh that state.", "The rest of the states lies in shells that aren't named, such as most elements' outer s, or in no orbital, as between the atoms. Most metals' empty p shells aren't projected on, so their neighbours' counts and shares take in part of that weight.", "The empty d shell of Ca is projected on for the shares, and not for the counts.", "The d shell of Ca is wide enough to take in part of the neighbours' states, so its weight in the filled states can be too high.", "The remaining notes are on the crystal's structure and ground state.", "The gap in r²SCAN+U may be too narrow, but a U on Mo or W can also open a gap in a crystal that is really a metal.", "r²SCAN+U can choose the wrong magnetic order, or give one to a crystal that really has none."], "caution": "The crystal's structure or ground state is in some doubt; see the notes after the results.", "values": {"filled_shells": {"Mo 4d": {"electrons_per_atom": 3.7, "centre_eV": -3.88, "lower_mark_eV": -8.0, "upper_mark_eV": -0.3}, "P 3p": {"electrons_per_atom": 1.0, "centre_eV": -6.06, "lower_mark_eV": -7.6, "upper_mark_eV": -3.1}, "O 2p": {"electrons_per_atom": 5.0, "centre_eV": -3.9, "lower_mark_eV": -7.4, "upper_mark_eV": -1.6}}, "shares_within_0.3_eV_of_the_valence_band_top_percent": {"O 2p": 48, "Mo 4d": 47, "P 3p": 1, "the rest": 4}, "shares_within_0.3_eV_of_the_conduction_band_bottom_percent": {"Mo 4d": 70, "O 2p": 25, "P 3p": 2, "the rest": 3}, "shares_of_the_highest_filled_state_percent": {"O 2p": 51, "Mo 4d": 46, "the rest": 3}, "shares_of_the_lowest_empty_state_percent": {"Mo 4d": 72, "O 2p": 21, "P 3p": 3, "the rest": 4}}, "structure": {"cell": {"a": 7.965, "b": 5.324, "c": 7.108, "beta": 91.97}, "sites": [["Ca", "2a", 0, 0, 0], ["Mo", "2c", 0, 0, 0.5], ["P", "4i", 0.3632, 0, 0.7308], ["O", "4i", 0.2425, 0, 0.5548], ["O", "4i", 0.281, 0, 0.9169], ["O", "8j", 0.0267, 0.2601, 0.2862]], "relaxed_in": "r²SCAN+U (U = 2.7 eV on Mo)", "starting_structure": "a calculated one from the Open Quantum Materials Database"}, "ground_state": {"method": "r²SCAN+U", "program": "our DFT code", "energy_above_hull_meV_per_atom": 5, "magnetic_order": "antiferromagnetic"}, "notes_on_the_results": {"notes": ["The remaining notes are on the crystal's structure and ground state.", "The electrons with a U may settle in several states, and this is the lowest that a search found in this cell."]}, "run_times": {"this_property": ["Our DFT code, r²SCAN+U single point with density of states, 2 runs (24 atoms, 96 k-points, 832-point k-mesh for the density of states, spin-polarised): 89 s to 1.9 min each on 16 vCPUs (AMD EPYC).", "Of these, the runs added for the analysis of the shells (methods run: r²SCAN+U) used 24 vCPU-minutes.", "Of these, the runs added for the analysis of the band edges (methods run: r²SCAN+U) used 31 vCPU-minutes.", "A calculation may also rest on runs that weren't added for it."]}}